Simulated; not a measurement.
{"formula": "MgV5O12", "space_group": "P1", "property": "refractive index and optical absorption", "method": {"name": "r²SCAN+U by independent particles, moved to HSE06's gap, without excitons, local fields, phonons or spin–orbit coupling", "program": "dft", "known_error": "We have no test on magnets, and in our tests on 54 other crystals with direct gaps over 1.2 eV, it missed the refractive index measured below the gap by 3% on average."}, "notes": ["HSE06 can hold up moments and open a false gap in a compound that is really a metal, as many with one d electron or a mixed valence are.", "The onsets share the error of HSE06's gap. In our tests on seven magnetic oxides of Ti or V, HSE06's gap was 0.9 to 2.2 eV wider than the measured one.", "Coordinates of k are in the reciprocal axes of the conventional cell.", "The remaining notes are on the crystal's structure and ground state.", "r²SCAN+U can choose the wrong magnetic order, or give one to a crystal that really has none.", "A U can give moments to a compound with one d electron that really has none, as it does the metal SrVO₃, and VO₂, whose ions really pair."], "caution": "Some of these results are doubtful; see the notes after them.", "values": {"refractive_index_at_long_wavelengths": 2.48, "electronic_permittivity": 6.15, "refractive_index_at_589_nm": 2.92, "refractive_index_at_589_nm_by_polarisation": {"at 47° from b": 2.77, "at 29° from a": 2.96, "at 30° from c": 3.02}, "birefringence_at_long_wavelengths": 0.087, "birefringence_at_589_nm": 0.247, "abbe_number": null, "onset_of_direct_absorption_at_1_per_μm_eV": 2.09, "onset_above_band_gap_eV": 0.03, "onset_of_direct_absorption_at_10_per_μm_eV": 2.36, "direct_absorption_at_589_nm_per_μm": 1.4, "efficiency_of_an_ideal_solar_cell_0.5_μm_thick_by_direct_absorption_percent": 20.1}, "structure": {"cell": {"a": 4.841, "b": 5.22, "c": 7.583, "alpha": 96.5, "beta": 90.12, "gamma": 90.26}, "sites": [["Mg", "1a", -0.001, 0.0017, -0.0021], ["V", "1a", 0.015, 0.4387, 0.3085], ["V", "1a", 0.4881, 0.518, 0.0043], ["V", "1a", 0.4921, 0.9004, 0.7487], ["V", "1a", 0.5125, 0.9464, 0.2974], ["V", "1a", 0.9737, 0.4008, 0.7531], ["O", "1a", 0.1688, 0.3763, 0.0559], ["O", "1a", 0.1936, 0.0775, 0.7533], ["O", "1a", 0.1913, 0.7023, 0.3615], ["O", "1a", 0.3196, 0.2003, 0.3568], ["O", "1a", 0.3198, 0.5905, 0.7665], ["O", "1a", 0.3652, 0.8663, 0.0738], ["O", "1a", 0.6125, 0.8921, 0.5452], ["O", "1a", 0.6855, 0.5718, 0.214], ["O", "1a", 0.6912, 0.205, 0.8753], ["O", "1a", 0.7866, 0.7033, 0.8727], ["O", "1a", 0.8173, 0.0774, 0.2367], ["O", "1a", 0.877, 0.4009, 0.546]], "relaxed_in": "r²SCAN+U (U = 1 eV on V)", "starting_structure": "a calculated one from the Materials Project"}, "ground_state": {"method": "r²SCAN+U", "program": "dft", "energy_above_hull_meV_per_atom": 58, "magnetic_order": "ferromagnetic", "kind_of_order_is_decided_in_this_method": false}, "notes_on_the_results": {"notes": ["Every transition is moved up by 1.23 eV, which makes the least direct gap 2.09 eV, as in HSE06. The band gap in HSE06 is 2.07 eV, and without phonons nothing is absorbed between the two.", "The transition across r²SCAN+U's least direct gap, at a point near k = (−0.34, 0.14, 0.24), is weak: its Kane energy 2|p|²/m is 0.05 eV, as a mean over polarisations. No transition at that point up to 3.0 eV higher has a mean Kane energy of 1 eV.", "Some polarisation reaches 1 per μm at 2.09 eV, and at 2.22 eV all of them do, a spread of 0.14 eV. The first polarisation lies at 17° from c and the last at 22° from a, 84° apart.", "Up to 9 eV, the mean ε₂, smoothed, has peaks of 3.6 at 2.6 eV and 7.6 at 5.5 eV.", "Light of 589 nm lies above the direct gap, so the index there is the real part of a complex one, which we haven't tested and which can change fast with the wavelength. The mean index rises by 0.1808 from 656 to 486 nm, for an Abbe number of 10.6, which doesn't count, since the crystal absorbs at or near those wavelengths.", "Sunlight (AM1.5G) offers 13.2 mA/cm² above the band gap of 2.07 eV, of which a film 500 nm thick on a mirror, with no reflection at its front, absorbs 12.4. With only the radiative loss of a perfect absorber with that gap, a film's efficiency would be 20.1%. That is as uncertain as the absorption near the edge.", "The shift exceeds the gap that it corrects, so the strength of the absorption near the edge is uncertain. Where that absorption is strong, the index is uncertain too, even at long wavelengths. In a magnet one shift for all transitions is crude, and those within an ion's own shell, which colour many such crystals, are missing.", "The remaining notes are on the crystal's structure and ground state.", "Another structure of this formula, one from the Materials Project in space group C2, lies 18 meV per atom below the crystal.", "The magnetic order is undecided, since the lowest states are too close to rank with confidence.", "The gap depends on the order: in r²SCAN+U and on the same k-points, another state, with opposed spins and no net moment, has a gap that is 0.18 eV wider."]}, "run_times": {"this_property": ["HSE06 single point with band energies (18 atoms, 48 k-points, bands at 7 k-points, spin-polarised): 1.7 min on 16 vCPUs (AMD EPYC).", "r²SCAN+U single point with independent-particle optics, 2 runs (18 atoms, 192 k-points, spin-polarised): 1.9 min (1 k-point for the optics, 48 empty bands) and 13 min (71 empty bands) on 16 vCPUs (AMD EPYC).", "Together these used 4.6 vCPU-hours."]}}